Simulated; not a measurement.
{"formula": "CoSeO3·2H2O", "space_group": "P2_1/c", "property": "relaxed structure and formation energy", "method": {"name": "r²SCAN+U (U = 2.3 eV on Co)", "program": "dft", "known_error": "On oxides and halides with a U in our tests, it missed measured formation enthalpies by 0.03 eV per atom and volumes by 1% on average. Its competing phases and elements may have used any of our builds. Put on one zero, their energies agreed within 0.13 meV per atom in nine of ten, but about one magnetic run in fifty ended in another state."}, "notes": ["The hull is built from a list of measured and predicted phases of these elements, in the same method. Most of those were relaxed by a learned potential and then loosely by DFT, which in a few left the potential's cell as it was.", "The energies of the metals with a U, and of O₂, F₂ and Cl₂, each have a shift that is fitted to measured formation enthalpies.", "The formation energy leaves out zero-point energy, which matters with so much hydrogen.", "A label such as H1 counts that element's sites, in the structure's order.", "The formation energy is relative to Co's fitted energy, H₂ molecules, trigonal Se and O₂'s fitted energy.", "Our list of phases has no other structure of this formula, so none was compared.", "Its gap is called direct or indirect in the zone of the magnetic cell, which is twice as large as the crystal's primitive cell and folds its bands.", "In our tests on oxides, the gap in r²SCAN with a U missed measured ones by 0.5 eV on average, and was about as often too wide as too narrow.", "r²SCAN+U can choose the wrong magnetic order, or give one to a crystal that really has none."], "caution": "Some of these results are doubtful; see the notes after them.", "structure": {"cell": {"a": 6.511, "b": 8.72, "c": 9.29, "beta": 125.73}, "sites": [["Co", "4e", 0.1729, 0.1357, 0.0219], ["H", "4e", 0.0917, 0.1285, 0.6476], ["H", "4e", 0.3081, 0.0692, 0.629], ["H", "4e", 0.3057, 0.5173, 0.8009], ["H", "4e", 0.4344, 0.1462, 0.3775], ["Se", "4e", 0.2296, 0.656, 0.3372], ["O", "4e", 0.0841, 0.6694, 0.7649], ["O", "4e", 0.1412, 0.5963, 0.4706], ["O", "4e", 0.1662, 0.1396, 0.582], ["O", "4e", 0.4098, 0.0618, 0.2967], ["O", "4e", 0.4654, 0.2046, 0.0041]], "relaxed_in": "r²SCAN+U (U = 2.3 eV on Co)", "before_relaxation": {"source": "a measured one from the Crystallography Open Database", "space_group": "P2_1/c", "cell": {"a": 6.496, "b": 8.809, "c": 9.219, "beta": 125.26}, "sites": [["Co", "4e", 0.1685, 0.1379, 0.0174], ["H", "4e", 0.081, 0.129, 0.632], ["H", "4e", 0.253, 0.09, 0.601], ["H", "4e", 0.326, 0.503, 0.812], ["H", "4e", 0.434, 0.14, 0.377], ["Se", "4e", 0.234, 0.6533, 0.3376], ["O", "4e", 0.0905, 0.6742, 0.7657], ["O", "4e", 0.1402, 0.5931, 0.4673], ["O", "4e", 0.1599, 0.1403, 0.5784], ["O", "4e", 0.4112, 0.0637, 0.2951], ["O", "4e", 0.4637, 0.2008, 0.003]]}}, "values": {"formation_energy_eV_per_atom": -1.113, "energy_above_hull_meV_per_atom": 0, "band_gap_eV": 3.7, "gap_is_direct": true, "least_direct_gap_eV": 3.7, "density_g_per_cm3": 3.44, "volume_Å3_per_atom": 9.73, "magnetic_order": "antiferromagnetic", "kind_of_order_is_decided_in_this_method": true, "net_moment_μB_per_formula_unit": 0.0, "dimensions_of_bonding": 3, "is_polar": false, "nearest_neighbours_Å": {"H–O": 0.97, "Se–O": 1.7, "Co–O": 2.04}, "neighbours": {"Co": "6 O at 2.04 to 2.19 Å [CoO₆ octahedron, angles 83 to 104°]", "H1, H2 and H3": "1 O at 0.97 to 0.98 Å, facing 1 O at 1.78 to 1.92 Å (O–H···O 161 to 174°)", "H4": "1 O at 1.00 Å, facing 1 O at 1.68 Å (O–H···O 177°)", "Se": "3 O (1 at 1.70, 1 at 1.71 and 1 at 1.72 Å) [SeO₃ trigonal pyramid]", "O1": "1 Se at 1.71 Å and 1 Co at 2.19 Å (Se–O–Co 117°)", "O2": "1 Se at 1.72 Å and 2 Co at 2.06 and 2.11 Å", "O3 and O4": "2 H at 0.97 to 1.00 Å (107 to 110° apart) and 1 Co at 2.04 to 2.17 Å", "O5": "1 H at 1.68 Å (bonded to another atom), 1 Se at 1.70 Å and 1 Co at 2.09 Å (Se–O–Co 121°)"}, "shortest_distances_of_other_pairs_Å": {"Co–Co": 3.12}, "lowest_mixture_of_other_formulas": [{"formula": "Co3(SeO3)3·H2O", "space_group": "P-1", "share_of_atoms": 0.545, "formation_energy_eV_per_atom": -1.117, "structure_is_from": "the Materials Project"}, {"formula": "H2O", "space_group": "Cmc2_1", "share_of_atoms": 0.455, "formation_energy_eV_per_atom": -1.094, "structure_is_from": "the Materials Project"}], "energy_above_that_mixture_meV_per_atom": -6}, "measured": ["Measured at an unlisted temperature: a = 6.496 Å, b = 8.809 Å, c = 9.219 Å and β = 125.26° (Wildner, Neues Jahrbuch für Mineralogie, Monatshefte, page 353, 1990; COD 9009363). The relaxed volume is 0.6% smaller. In the measured cell, the relaxed fractional coordinates put every atom but H within 0.06 Å of its measured place, and every H within 0.35 Å. A measured place of H is often rough, above all where it was found with X-rays, which hardly see H and put it too near the atom that it is bonded to.", "Measured: density 3.392 g/cm³ (cobaltomenite, P21/n setting, powder X-ray diffraction).", "Measured: density 3.39 g/cm³ (cobaltomenite).", "Measured: formation enthalpy -1115.6 kJ/mol for CoSeO3(H2O)2 (single crystal, 298.15 K, solution calorimetry)."], "notes_on_the_results": {"notes": ["DFT reaches this structure both by itself and after a learned potential has taken the relaxation's first steps. No distortion of lower symmetry was looked for, except any that an order of spins or orbitals brings, so the crystal may be unstable against one.", "Through its 6 O, Co shares an edge with 1 Co, and corners with 4 Se. Through its 3 O, Se shares corners with 4 Co.", "The relaxed crystal is itself among the listed phases, one from the Materials Project, and the Materials Project or the COD lists a sample in its space group.", "Occupations of the d shells' natural orbitals, out of 1 for each spin, with U = 2.3 eV on Co: Co, majority 1.00 × 3, 0.99 × 2 and minority 0.99 × 2, 0.12, 0.10, 0.03.", "The electrons with a U may settle in several states, and this is the lowest that a search found in this cell."]}, "run_times": {"relaxation_and_ground_state": ["The learned potential PET-OMat, first guess at the structure, which DFT may not use (44 atoms): 12 s on 4 vCPUs (Intel Xeon).", "r²SCAN+U single point, 25 runs (spin-polarised): from 12 s (88 atoms, 8 k-points, light settings) to 57 s (88 atoms, 48 k-points) on 16 vCPUs (AMD EPYC), summing to 9.6 min.", "r²SCAN+U single point (44 atoms, 24 k-points, light settings): 19 s on 4 vCPUs (AMD EPYC).", "r²SCAN+U search for the lowest filling of the orbitals, 2 runs (44 atoms, 8 k-points, spin-polarised, light settings): 13 to 31 min each on 4 vCPUs (AMD EPYC).", "r²SCAN+U search for the lowest filling of the orbitals (88 atoms, 6 k-points, spin-polarised, light settings): 49 s on 16 vCPUs (AMD EPYC).", "r²SCAN+U relaxation, 2 runs (44 atoms, spin-polarised): 32 s (16 k-points, 9 steps) and 33 s (24 k-points, 7 steps) on 16 vCPUs (AMD EPYC).", "r²SCAN+U single point with band energies, 2 runs (88 atoms, 48 k-points, spin-polarised): 58 s (bands at 10 k-points) and 1.9 min (bands at 49 k-points) on 16 vCPUs (AMD EPYC).", "Together these used 6.8 vCPU-hours."]}}